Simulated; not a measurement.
{"formula": "Hg3Te2Br2", "space_group": "I2_13", "property": "large polarons", "method": {"name": "r²SCAN+rVV10, by Fröhlich's model and Feynman's solution of it, from the band masses, the Born charges and the vibrations at Γ, with the response to a field in r²SCAN", "program": "dft", "known_error": "In our tests on six simple semiconductors and halides, the electrons' coupling lay within 20% of the value that follows from measurements in five (listed by Devreese, arXiv:cond-mat/0004497) and was half of it in CuCl (whose measured phonon we took from memory), and holes, edges of d or f bands and compounds of Pb, Bi or Po weren't tested."}, "notes": ["Spin–orbit coupling is left out. Where an edge is made of the levels of Hg or Te or Br, other than s levels, it can change that carrier's mass severalfold, and the other values change with the mass.", "Masses are in electron masses, at the polar phonons' energy from each band edge, and α is the Fröhlich coupling. The model leaves out short-range forces, which can trap a carrier whatever its α.", "Here k is in the reciprocal vectors of the cell that is given.", "The remaining notes are on the crystal's structure and ground state.", "The gap in r²SCAN+rVV10 is typically 20 to 30% too narrow, by our tests."], "caution": "Some of these results are doubtful; see the notes after them.", "values": {"electron_frohlich_coupling": null, "electron_polaron_binding_meV": null, "electron_polaron_mass_m_e": null, "hole_frohlich_coupling": null, "hole_polaron_binding_meV": null, "hole_polaron_mass_m_e": null, "mean_longitudinal_polar_phonon_meV": null}, "structure": {"cell": {"a": 9.574}, "sites": [["Hg", "12b", 0.3084, 0, 0.25], ["Te", "8a", 0.2794, 0.2794, 0.2794], ["Br", "8a", 0.0199, 0.0199, 0.0199]], "relaxed_in": "r²SCAN+rVV10", "starting_structure": "a measured one from the Crystallography Open Database"}, "ground_state": {"method": "r²SCAN+rVV10", "program": "dft", "energy_above_hull_meV_per_atom": 0, "magnetic_order": "none"}, "notes_on_the_results": {"notes": ["A polar vibration is so soft that the coupling depends on small errors in the forces. The lowest polar one lies at 14 cm⁻¹, and its kinetic energy is 96% Hg. Adding (2.5 meV)² to the square of each vibration's energy changes the coupling by more than our limit of 8%.", "ε∞ is 6.80 and ε₀ is 18.4, and 1/ε∞ − 1/ε₀, as a mean over directions, is 0.0927. The longitudinal polar modes that screen most lie between 6 and 13 meV. Of all this, only ε∞ counts as a value.", "Electrons, at Γ: the conductivity mass is 0.48, and α uses ⟨√m⟩² = 0.55, over 2 bands. Summed over the polar modes, α is 2.60, and with a mean phonon of 10 meV the length √(ħ/2mω) is 25.9 Å. The polaron is bound by 27.6 meV, and its mass is 0.86. The bands' mixing, which is left out, would make the polaron heavier. By direction and band, the masses run from about 0.22 to 2.8 or more, so one mass stands for them only roughly. None of these numbers for the electrons counts as a value, since they rest on that soft vibration.", "Holes, at a point near k = (0.5, 0.37, 0): the conductivity mass is 1.2, and α uses ⟨√m⟩² = 1.3. Summed over the polar modes, α is 3.98, and with a mean phonon of 10 meV the length √(ħ/2mω) is 17.0 Å. The polaron is bound by 43.2 meV, and its mass is 3.5. By direction and band, the masses run from about 0.81 to 2.9 or more, so one mass stands for them only roughly. None of these numbers for the holes counts as a value, since they rest on that soft vibration.", "The lowest vibration at Γ, at 14 cm⁻¹, is too near zero to tell whether the crystal would distort."]}, "run_times": {"this_property": ["r²SCAN+rVV10 finite-difference Γ-point phonons with their ground state (14 atoms, 32 k-points): 5 s on one H100 GPU.", "r²SCAN DFPT permittivity and Born charges with their ground state (14 atoms, 32 k-points, further k-points of its own for the field's response): 1.9 min on 4 vCPUs (Intel Xeon Platinum 8488C).", "r²SCAN+rVV10 single point with band energies, 2 runs (14 atoms, 3×3×3 k-mesh): 23 s (bands at 56 k-points) and 35 s (bands at 197 k-points) on 16 vCPUs (AMD EPYC).", "r²SCAN+rVV10 single point with band energies (14 atoms, 3×3×3 k-mesh, bands at 1 k-point): 12 s on 4 vCPUs (AMD EPYC).", "Together these used 24 vCPU-minutes and 5 s of an H100."]}}